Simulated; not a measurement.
{"formula": "Sr2PtAu3Zn4", "space_group": "P-4m2", "property": "plasma frequency and Fermi velocity", "method": {"name": "r²SCAN", "program": "The DFT code and BoltzTraP2 26.3.1", "known_error": "In our tests on 28 metals, its plasma frequencies missed the measured ones by 13% in the median and were mostly too high, most of all in the magnets Fe and FeSn, at 1.7 and 2.6 times the measured."}, "notes": ["BoltzTraP2 interpolated the bands from 252 irreducible k-points. The sums over the Fermi surface are at 300 K, without spin–orbit coupling. The plasma frequency is Drude's, unscreened. All electrons are taken to have one mean free path λ, which isn't calculated. Correlations that make electrons heavier are left out."], "values": {"plasma_frequency_eV": 5.14, "rms_fermi_velocity_1e5_m_per_s": 7.16, "resistivity_times_mean_free_path_1e-16_ohm_m2": 14.1, "lowest_plasma_frequency_eV": 3.62, "highest_plasma_frequency_eV": 5.74, "resistivity_times_mean_free_path_along_best_axis_1e-16_ohm_m2": 11.2, "resistivity_times_mean_free_path_along_worst_axis_1e-16_ohm_m2": 29.9}, "structure": {"cell": {"a": 4.532, "c": 10.142}, "sites": [["Sr", "2g", 0, 0.5, 0.2406], ["Pt", "1a", 0, 0, 0], ["Au", "1b", 0.5, 0.5, 0], ["Au", "2g", 0, 0.5, 0.6282], ["Zn", "1c", 0.5, 0.5, 0.5], ["Zn", "1d", 0, 0, 0.5], ["Zn", "2g", 0, 0.5, 0.8811]], "relaxed_in": "r²SCAN", "starting_structure": "a calculated one from the Alexandria database"}, "ground_state": {"method": "r²SCAN", "program": "dft", "energy_above_hull_meV_per_atom": 31, "magnetic_order": "none"}, "notes_on_the_results": {"notes": ["The plasma frequency is 5.74 eV in the ab plane and 3.62 along c, with a root mean square of 5.14. On their own k-mesh, these sums have 0.41 states per eV and atom at the Fermi level.", "The resistivity times λ is 11.2 × 10⁻¹⁶ Ω m² in the ab plane and 29.9 along c, with a harmonic mean of 14.1."]}, "run_times": {"this_property": ["r²SCAN single point with band energies (10 atoms, 216 k-points, bands at 50 k-points): 30 s on 4 vCPUs (AMD EPYC).", "r²SCAN single point with band energies, 4 runs (10 atoms, 216 k-points): from 18 s (bands at 105 k-points) to 42 s (bands at 320 k-points) on 16 vCPUs (AMD EPYC), summing to 2.1 min.", "BoltzTraP2, band interpolation and Boltzmann transport, 3 runs (10 atoms, 9 bands): from 7 s (105 irreducible k-points) to 8 s (252 irreducible k-points) on 4 vCPUs (Intel Xeon), summing to 23 s.", "Together these used 37 vCPU-minutes."]}}